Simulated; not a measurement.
{"formula": "SrPtSnGe2", "space_group": "I4mm", "property": "optical response and colour of a metal", "method": {"name": "r²SCAN", "program": "dft", "known_error": "In our tests on 21 metals, its reflectance near 633 nm missed the measured one by 4 percentage points in the median, but by 19 to 28 in copper, TiN and AuAl₂, and in an earlier test by 38 in VN."}, "notes": ["The spectrum is that of independent particles, without local fields or spin–orbit coupling. The free electrons' damping isn't calculated, but taken as 0.1 eV. The transitions between bands are smeared by 0.1 eV, and their lifetimes, which would smooth peaks and dips, are left out.", "A reflectance is a flat surface's at normal incidence, and the colour is that of its mirror reflection in daylight. They and ε are means over polarisations. The film is free-standing and has that mean ε, and the sunlight is AM1.5G. The sphere is far smaller than the wavelength, and a value for a range is a mean over photon energy. The dip is the lowest clear local minimum from 390 to 750 nm, and its place is only rough.", "The lowest plasmon is taken as the first energy at which ε₁ rises through zero with an ε₂ under 2, or under 5 if that zero is sharp. The strongest peak of energy loss can lie far higher. Over 8 eV ε₁ often grazes zero, so the plasmon can be many eV wide, and another zero could have counted. Its energy hasn't been tested against measurement."], "values": {"unscreened_plasma_energy_of_free_electrons_eV": 5.13, "least_unscreened_plasma_energy_over_polarisations_eV": 4.26, "polarisation_of_plasmon_and_onset": "across c", "lowest_plasmon_eV": 13.86, "interband_onset_eV": null, "reflectance_percent": {"450 nm": 49, "550 nm": 50, "633 nm": 52, "650 nm": 53}, "permittivity_at_633_nm": {"ε1": 0.91, "ε2": 15}, "dip_in_reflectance": {"wavelength_nm": 460, "reflectance_percent": 49}, "interband_ε2": {"0.5 eV": 56, "0.75 eV": 26, "1 eV": 20, "1.25 eV": 24, "1.5 eV": 16, "2 eV": 15, "3 eV": 15, "5 eV": 7.5}, "colour_CIELAB": {"L*": 76, "a*": 0, "b*": 1, "C*": 1}, "sunlight_absorbed_by_an_opaque_piece_percent": 42, "daylight_through_a_10_nm_film_percent": 28, "width_of_hyperbolic_range_eV": 0.0, "absorption_of_a_small_sphere_in_water_um2_per_um3": {"400 to 700 nm": 16, "700 to 1350 nm": 5.9}, "mean_interband_ε2_from_800_to_2500_nm": 26}, "structure": {"cell": {"a": 4.655, "c": 10.412}, "sites": [["Sr", "2a", 0, 0, 0], ["Pt", "2a", 0, 0, 0.3472], ["Sn", "2a", 0, 0, 0.601], ["Ge", "4b", 0, 0.5, 0.2539]], "relaxed_in": "r²SCAN", "starting_structure": "a calculated one from the Open Quantum Materials Database"}, "ground_state": {"method": "r²SCAN", "program": "dft", "energy_above_hull_meV_per_atom": 32, "magnetic_order": "none"}, "notes_on_the_results": {"notes": ["The free electrons' plasma energy is 5.13 eV (5.5 across c and 4.3 along c). The plasmon is given for light polarised across c, where the crystal conducts best. With the transitions between bands, the lowest plasmon lies at 13.86 eV, where that polarisation's ε₁ rises through zero and ε₂, with the free electrons' part, is 0.77.", "For light polarised across c, the ε₂ of the transitions between bands is already over 1 at 0.3 eV, the lowest energy that is looked at, so no onset is given. A clear window, in which it stays under 1 just above the plasmon, is looked for only where the plasmon lies under 5 eV.", "At 633 nm, by axis, ε is −4.5 + 14i across c and 12 + 16i along c. Depending on the polarisation, it reflects 56% across c and 45% along c, a contrast of 11 points.", "The absorption of a small sphere of it in water has no strong, clear peak between 0.5 and 5 eV, but rises to 71 μm² per μm³ by 5 eV. The sphere's plasmon needs ε₁ near −3.5 and a small ε₂.", "From 1.01 eV to 3.18 eV, ε₁ is negative for one polarisation and positive for another. But to count as hyperbolic it has to be larger in size than ε₂ in both, and no such range is 0.05 eV wide. Within that stretch it comes nearest at 1.36 eV, where ε is −19 + 25i across c and 8.2 + 9.3i along c."]}, "run_times": {"this_property": ["r²SCAN single point with independent-particle optics (5 atoms, 600 k-points, 79 bands, k·p interpolation between the k-points): 57 s on 4 vCPUs (AMD EPYC)."]}}